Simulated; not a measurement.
{"material": "amorphous SiO₂/largely crystalline HfO₂ with an oxide layer of 75% Zr and 25% Hg", "family": "dipole layers between amorphous silica and largely crystalline hafnia", "design": {"dopant": "Zr", "codopant": "Hg", "share": 25}, "added_cations_1e14_per_cm2": {"Hg": 1.81, "Zr": 5.44}, "method": "Learned potentials made this structure. NEP89 quenched the two films, and PET-MAD relaxed them, and then, with every mass set to 25 u, melted the middle of the stack at 5000 K, held it at 3200 K for 4.5 ps, cooled it to 1400 K in 9 ps and then to 100 K, and relaxed it. r²SCAN at 500 eV (PAW, Γ point, dipole correction) then relaxed it for up to 12 steps, towards 0.12 eV/Å. Atoms tagged 0 stayed where the potentials put them, and those tagged 2 moved as one body. The undoped stacks' and crystalline oxides' values were calculated beforehand in the DFT code, with the same PAW files. A threshold shift is the vacuum step of a blank, which is the same stack with a layer of HfO₂, less this stack's.", "check_against_measurements": "This method missed its check: for six elements, differences between mean shifts were 0.32 V off, where 0.25 was allowed and predicting no change gives 0.44. That supports a large change's direction, and not its size. The other quantities are unchecked. No measured shift was compared for Hg. No measured shift was compared for Zr.", "limits": "There is no silicon channel, gate metal or fixed charge, and the layer was put at the interface by hand. The potentials have no explicit long-range electrostatics. PET-MAD's energies favour large dipoles more than r²SCAN's do, so it probably exaggerates differences between layers. The slab's free faces can set its gap. The melt's height is fixed by an assumed volume for each oxide, which the added thickness mostly repeats.", "note": "This is one small glass. Its step scatters from glass to glass by 0.6 to 1.2 V, depending on the layer, so only the mean of many is a prediction. A state's shares are as the DFT code divides it among the atoms, and another division would give other shares.", "zero_of_the_shifts": "The blank only adds HfO₂ to HfO₂, which should shift nothing, yet its vacuum step lies 0.26 ± 0.05 V from that of the stack with no layer, for an unknown cause. So the zero of these shifts is unsure by about that much, and those from the blank were mostly more negative than the measured ones.", "threshold_shift_of_all_cells_V": {"mean": -0.465, "standard_error": 0.078, "cells": 104, "mean_from_the_stack_with_no_layer": -0.166}, "r2SCAN": {"vacuum_step_hafnia_less_silica_eV": -0.518, "slab_gap_eV": 2.69, "highest_filled_state_shares": {"O": 0.95, "Si": 0.0, "Hf": 0.04, "Zr": 0.0, "Hg": 0.0}, "lowest_empty_state_shares": {"O": 0.5, "Si": 0.02, "Hf": 0.01, "Zr": 0.05, "Hg": 0.4}, "threshold_shift_V": -0.48, "largest_force_left_eV_per_angstrom": 0.605, "dopants": {"Hg": {"effective_coordination_number": 4.32, "oxygen_bond_angstrom": 2.311, "share_of_its_oxygens_on_Si": 0.67, "share_of_its_oxygens_on_Hf": 0.33}, "Zr": {"effective_coordination_number": 5.31, "oxygen_bond_angstrom": 2.1, "share_of_its_oxygens_on_Si": 0.3, "share_of_its_oxygens_on_Hf": 0.63}}, "Si_O_Si_bridges": 42, "oxygens_on_one_Si": 12, "O_O_bonds": 0}, "structure_from_the_learned_potentials": {"cell_angstrom": [10.5, 10.5, 29.0], "elements": "O O Si Si Si Si O Si O O O Si O O O O O O O O Si Si Si Si O O O O O O O Si O O O O O O Si O Si O O O Si Si Si Si O O Si Si Si O O O Si O O O O O O Si Si Si O O O O O O Hf O O O Hf O Hf O O Hf Hf O Hf O O O O Hf O Hf Hf O O O O O O O O O O O O O O O O Hf O O Hf Hf O Hf O O O O Hf Hf Hf O Hf Hf Hf Hf O O O O O O Hf O O O O Hf Hf O O Hf O Zr Zr O O O O Zr O O O Zr Hg O O Zr Zr O O O Hg O", "tags": "0100001111100111010100100100001000100110110110111110111110110001001100001121112222212221222111221122212121111112122221121212122112112221121121211111111111111111111111", "positions_angstrom": [[1.488, 1.186, 6.837], [1.176, 1.211, 11.272], [5.208, 3.607, 6.181], [2.001, 6.512, 8.402], [0.108, 1.765, 7.531], [2.524, 10.424, 6.611], [9.648, 2.903, 11.207], [0.381, 2.036, 16.955], [6.106, 1.477, 11.112], [3.356, 1.438, 9.58], [9.614, 4.982, 14.171], [10.142, 4.735, 7.831], [2.964, 9.984, 8.13], [9.256, 0.138, 20.215], [4.689, 9.861, 10.284], [7.143, 5.268, 18.2], [0.076, 7.246, 5.037], [8.97, 8.267, 12.771], [6.92, 10.474, 6.05], [6.951, 6.754, 12.473], [5.449, 0.636, 6.383], [6.545, 5.991, 6.323], [3.613, 4.431, 10.992], [3.738, 6.014, 6.046], [5.057, 3.62, 7.797], [6.542, 3.848, 9.968], [7.717, 6.801, 5.567], [5.443, 2.107, 5.704], [2.614, 6.814, 5.213], [1.752, 9.341, 5.679], [2.08, 7.064, 9.914], [5.653, 4.68, 8.861], [9.348, 0.839, 7.022], [1.266, 7.563, 7.406], [8.735, 7.88, 10.24], [9.539, 5.99, 7.011], [3.376, 6.123, 7.631], [1.569, 7.355, 15.088], [9.704, 4.498, 10.75], [9.103, 8.836, 6.152], [5.84, 10.387, 11.342], [0.659, 1.975, 9.035], [10.342, 3.314, 7.051], [0.173, 0.88, 18.107], [6.144, 3.062, 11.374], [9.23, 7.217, 5.967], [1.939, 2.018, 10.059], [8.314, 7.241, 11.714], [4.411, 5.183, 9.782], [9.274, 4.499, 9.182], [9.992, 1.235, 11.337], [4.172, 0.146, 9.009], [1.684, 6.398, 11.367], [8.745, 5.573, 11.549], [0.59, 5.237, 11.11], [1.221, 7.477, 12.451], [1.753, 8.336, 13.769], [7.96, 9.428, 8.247], [9.501, 0.726, 12.756], [9.433, 0.186, 10.158], [6.523, 4.466, 5.755], [3.907, 4.44, 5.618], [3.986, 0.092, 5.864], [8.386, 9.446, 9.835], [1.427, 7.761, 5.789], [8.323, 10.082, 6.82], [4.639, 3.518, 11.813], [2.986, 5.593, 11.913], [5.176, 6.732, 5.856], [1.083, 5.178, 8.442], [6.45, 5.825, 7.973], [5.37, 0.556, 8.003], [7.492, 1.502, 19.823], [3.982, 0.33, 18.386], [7.468, 4.166, 22.14], [8.945, 9.998, 16.417], [5.691, 3.754, 17.98], [8.928, 5.452, 20.183], [7.469, 7.947, 23.519], [0.473, 6.701, 21.938], [3.968, 4.172, 22.15], [5.719, 5.283, 22.423], [3.966, 7.95, 23.525], [4.243, 5.312, 18.196], [5.719, 0.039, 22.432], [0.468, 4.171, 22.149], [9.218, 1.402, 23.912], [5.695, 2.415, 16.444], [2.217, 1.406, 23.919], [3.968, 2.702, 23.543], [5.718, 1.404, 23.91], [4.194, 6.66, 19.832], [7.302, 6.768, 19.744], [9.142, 7.563, 15.4], [2.218, 9.099, 23.956], [2.218, 3.851, 23.963], [2.378, 3.509, 10.468], [7.369, 0.062, 18.367], [9.215, 3.847, 23.961], [0.471, 9.425, 22.14], [3.961, 1.453, 21.956], [5.686, 0.28, 20.316], [2.217, 6.656, 23.903], [2.187, 2.972, 19.98], [7.467, 1.449, 21.954], [8.572, 7.863, 18.636], [6.888, 5.304, 15.343], [5.744, 5.474, 20.359], [9.208, 2.738, 20.06], [8.958, 4.252, 18.593], [7.676, 2.691, 18.038], [3.956, 6.701, 21.939], [7.407, 0.995, 16.382], [0.47, 7.949, 23.524], [5.72, 9.094, 23.951], [2.218, 0.044, 22.437], [7.468, 9.421, 22.133], [3.61, 8.157, 18.622], [1.852, 1.861, 16.324], [3.966, 9.426, 22.14], [9.492, 9.565, 18.299], [0.468, 2.702, 23.544], [3.831, 1.649, 19.866], [9.219, 6.652, 23.891], [2.374, 4.483, 18.462], [9.218, 5.282, 22.423], [2.218, 5.289, 22.428], [5.47, 9.415, 18.633], [5.71, 2.724, 19.692], [5.721, 3.848, 23.962], [0.7, 8.686, 17.816], [2.445, 5.606, 20.12], [5.716, 6.654, 23.89], [0.47, 1.454, 21.957], [7.468, 2.7, 23.54], [6.155, 7.628, 17.884], [5.67, 10.328, 16.503], [9.217, 9.092, 23.949], [0.445, 3.368, 18.037], [10.465, 6.126, 15.621], [9.22, 0.038, 22.433], [5.744, 8.107, 20.234], [7.466, 6.695, 21.936], [2.306, 7.998, 17.079], [7.092, 3.494, 12.598], [7.61, 5.145, 13.542], [4.906, 9.384, 14.603], [5.56, 9.914, 12.799], [1.651, 5.885, 17.131], [3.301, 8.64, 13.575], [9.579, 2.147, 16.018], [7.369, 6.943, 16.436], [4.056, 0.911, 14.535], [3.292, 9.42, 16.137], [9.384, 5.469, 17.065], [9.125, 9.661, 14.214], [2.088, 1.225, 13.743], [7.152, 9.658, 10.803], [2.164, 0.445, 20.361], [0.542, 1.771, 19.935], [3.907, 1.207, 16.516], [6.277, 8.013, 15.173], [7.544, 0.38, 14.54], [3.699, 2.879, 17.994], [0.128, 2.952, 13.947], [0.757, 9.597, 14.047]]}, "structure_after_r2SCAN": {"cell_angstrom": [10.5, 10.5, 29.0], "elements": "O O Si Si Si Si O Si O O O Si O O O O O O O O Si Si Si Si O O O O O O O Si O O O O O O Si O Si O O O Si Si Si Si O O Si Si Si O O O Si O O O O O O Si Si Si O O O O O O Hf O O O Hf O Hf O O Hf Hf O Hf O O O O Hf O Hf Hf O O O O O O O O O O O O O O O O Hf O O Hf Hf O Hf O O O O Hf Hf Hf O Hf Hf Hf Hf O O O O O O Hf O O O O Hf Hf O O Hf O Zr Zr O O O O Zr O O O Zr Hg O O Zr Zr O O O Hg O", "tags": "0100001111100111010100100100001000100110110110111110111110110001001100001121112222212221222111221122212121111112122221121212122112112221121121211111111111111111111111", "positions_angstrom": [[1.488, 1.186, 6.837], [1.236, 1.307, 11.285], [5.208, 3.607, 6.181], [2.001, 6.512, 8.402], [0.108, 1.765, 7.531], [2.524, 10.424, 6.611], [9.542, 2.839, 11.152], [-0.1, 1.756, 16.98], [6.026, 1.456, 11.18], [3.381, 1.436, 9.59], [9.24, 4.659, 14.182], [10.142, 4.735, 7.831], [2.964, 9.984, 8.13], [8.734, -0.277, 20.17], [4.706, 9.816, 10.25], [6.628, 5.045, 18.148], [0.076, 7.246, 5.037], [8.693, 7.94, 12.763], [6.92, 10.474, 6.05], [6.654, 6.64, 12.041], [5.449, 0.636, 6.383], [6.545, 5.991, 6.323], [3.604, 4.481, 10.956], [3.738, 6.014, 6.046], [5.057, 3.62, 7.797], [6.512, 3.797, 9.966], [7.717, 6.801, 5.567], [5.443, 2.107, 5.704], [2.614, 6.814, 5.213], [1.752, 9.341, 5.679], [2.001, 7.032, 9.929], [5.653, 4.68, 8.861], [9.348, 0.839, 7.022], [1.266, 7.563, 7.406], [8.636, 7.86, 10.157], [9.539, 5.99, 7.011], [3.376, 6.123, 7.631], [1.25, 6.932, 15.057], [9.625, 4.432, 10.713], [9.103, 8.836, 6.152], [5.767, 10.356, 11.377], [0.657, 1.959, 9.043], [10.342, 3.314, 7.051], [-0.282, 0.551, 18.08], [6.067, 3.045, 11.365], [9.23, 7.217, 5.967], [1.974, 2.058, 10.026], [8.121, 7.117, 11.518], [4.446, 5.242, 9.791], [9.23, 4.471, 9.143], [10.076, 1.252, 11.291], [4.172, 0.146, 9.009], [1.563, 6.303, 11.339], [8.662, 5.51, 11.482], [0.535, 5.089, 11.073], [0.938, 7.302, 12.403], [1.353, 8.023, 13.823], [7.96, 9.428, 8.247], [9.744, 0.789, 12.806], [9.473, 0.121, 10.224], [6.523, 4.466, 5.755], [3.907, 4.44, 5.618], [3.986, 0.092, 5.864], [8.345, 9.454, 9.845], [1.427, 7.761, 5.789], [8.323, 10.082, 6.82], [4.59, 3.546, 11.804], [2.91, 5.588, 11.898], [5.176, 6.732, 5.856], [1.083, 5.178, 8.442], [6.45, 5.825, 7.973], [5.37, 0.556, 8.003], [6.926, 1.143, 19.843], [3.541, 0.067, 18.259], [6.954, 3.741, 22.138], [8.377, 9.689, 16.474], [5.141, 3.506, 18.102], [8.467, 5.039, 20.141], [6.955, 7.522, 23.516], [-0.041, 6.275, 21.935], [3.454, 3.746, 22.147], [5.205, 4.857, 22.421], [3.452, 7.525, 23.522], [3.71, 5.05, 18.214], [5.205, -0.387, 22.429], [-0.046, 3.746, 22.147], [8.704, 0.976, 23.909], [5.207, 2.298, 16.446], [1.703, 0.981, 23.916], [3.454, 2.277, 23.54], [5.204, 0.978, 23.907], [3.656, 6.318, 19.868], [6.868, 6.315, 19.824], [8.89, 7.241, 15.441], [1.704, 8.673, 23.953], [1.704, 3.425, 23.96], [2.423, 3.566, 10.324], [6.785, -0.185, 18.307], [8.701, 3.421, 23.958], [-0.043, 9.0, 22.137], [3.447, 1.028, 21.954], [5.146, -0.136, 20.3], [1.703, 6.23, 23.9], [1.687, 2.584, 19.983], [6.953, 1.023, 21.952], [7.887, 7.549, 18.518], [6.464, 5.397, 15.13], [5.245, 5.082, 20.326], [8.694, 2.342, 19.994], [8.467, 3.88, 18.524], [7.086, 2.425, 18.079], [3.442, 6.276, 21.936], [6.972, 0.872, 16.443], [-0.044, 7.523, 23.521], [5.206, 8.669, 23.948], [1.704, -0.381, 22.434], [6.954, 8.996, 22.13], [3.061, 7.839, 18.694], [1.271, 1.615, 16.176], [3.453, 9.0, 22.137], [9.0, 9.217, 18.305], [-0.046, 2.276, 23.541], [3.303, 1.24, 19.876], [8.706, 6.226, 23.889], [1.856, 4.147, 18.497], [8.704, 4.857, 22.421], [1.704, 4.863, 22.425], [4.92, 9.063, 18.512], [5.159, 2.352, 19.734], [5.207, 3.423, 23.959], [0.186, 8.343, 17.741], [1.91, 5.232, 20.142], [5.202, 6.229, 23.887], [-0.044, 1.028, 21.954], [6.954, 2.274, 23.537], [5.474, 7.615, 17.237], [5.231, 10.294, 16.197], [8.703, 8.666, 23.946], [-0.015, 3.08, 18.046], [10.122, 5.725, 15.669], [8.706, -0.387, 22.43], [5.323, 7.664, 19.954], [6.953, 6.269, 21.933], [1.865, 7.691, 17.07], [7.006, 3.498, 12.609], [7.358, 5.31, 13.423], [4.573, 9.208, 14.546], [5.331, 9.88, 12.814], [1.165, 5.566, 17.16], [2.883, 8.485, 13.609], [8.98, 1.966, 16.248], [7.036, 6.799, 16.46], [3.462, 0.686, 14.468], [2.98, 9.015, 16.141], [8.871, 5.179, 17.041], [8.434, 9.135, 14.403], [1.479, 0.51, 13.814], [7.17, 9.725, 10.898], [1.66, 0.043, 20.321], [0.042, 1.4, 19.956], [3.485, 1.056, 16.445], [6.576, 8.268, 14.817], [7.474, 0.486, 14.518], [3.175, 2.596, 17.974], [-1.8, 2.382, 14.007], [0.213, 9.141, 14.204]]}, "run_times": ["melt and quench of 2 cells with the learned potential PET-MAD, 64 runs (166 atoms): 2,075 to 6,027 s each on 4 vCPUs (AMD EPYC, Intel Xeon).", "r²SCAN relaxation, 120 runs (166 atoms): 161 to 1,134 s each on 16 vCPUs (AMD EPYC, Intel Xeon).", "HSE06 single point, 3 runs (166 atoms): 475 to 554 s each on 16 vCPUs (AMD EPYC)."]}